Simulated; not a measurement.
{"formula": "RbGa3", "space_group": "I-4m2", "property": "phonon spectrum", "method": {"name": "harmonic phonons by finite displacements in r²SCAN", "program": "The DFT code for the forces and phonopy 4.13 for the dynamical matrices, with our own scripts for the force constants, their interpolation and the sums", "known_error": "In our tests of r²SCAN on insulators without moments, the highest optical frequency at Γ, without any longitudinal shift, was typically 1.3% from the measured one (91 crystals) and the entropy at 298 K 1.2% (62), with nine in ten within about 6 and 4%, but one soft polar mode was 30% too low. Those tests had phonopy's usual interpolation, and not this one, which hasn't been tested against measurement. It's least sure for the softest sound waves, which it can make too stiff or too soft, and so for the displacements, above all in layers, chains or molecules."}, "notes": ["The force constants are from frozen waves at 4 distinct wavevectors, on a superlattice that is at least 12 Å across.", "The LO–TO splitting is from Born charges and ε∞ found by perturbation theory with r²SCAN.", "The optical frequencies at Γ are without the shift of the longitudinal modes.", "The sums over the modes are given whether or not the crystal survives to each temperature, and leave out anharmonicity and thermal expansion.", "An instability between the calculated wavevectors could be missed, as could a weak one to a uniform strain.", "The Debye temperature is that of a Debye spectrum with the same mean frequency, and can lie far from the usual one, which rests on the sound waves.", "Wavevectors q are in the reciprocal axes of the conventional cell."], "caution": "The crystal's structure or ground state is in some doubt; see the notes after the results.", "values": {"has_imaginary_modes": false, "highest_frequency_cm-1": 271, "optical_frequencies_at_gamma_cm-1": [56, 56, 67, 72, 72, 74, 74, 80, 80, 83, 90, 90, 91, 93, 97, 102, 108, 108, 111, 144, 144, 145, 155, 155, 173, 180, 180, 195, 214, 214, 231, 255, 269], "highest_longitudinal_frequency_at_gamma_cm-1": 270, "frequencies_at_zone_boundary_cm-1": {"q = (0, 0, 1)": [42, 42, 51, 51, 60, 60, 60, 77, 79, 80, 80, 84, 88, 88, 93, 94, 95, 95, 97, 97, 105, 111, 137, 145, 146, 146, 168, 174, 178, 178, 194, 214, 214, 232, 258, 271], "q = (1/2, 0, 1/2)": [43, 52, 53, 55, 63, 67, 71, 74, 75, 76, 79, 82, 85, 90, 91, 95, 97, 101, 104, 106, 111, 118, 126, 140, 146, 148, 163, 173, 181, 183, 201, 215, 216, 221, 262, 265], "q = (1/2, 1/2, 0)": [45, 62, 64, 65, 66, 67, 68, 77, 77, 78, 81, 83, 84, 86, 90, 98, 100, 107, 107, 110, 115, 118, 120, 135, 146, 153, 153, 175, 180, 192, 200, 207, 216, 225, 260, 266]}, "dispersion_cm-1": {"(ζ, 0, 0)": {"ζ = 0": [0, 0, 0, 56, 56, 67, 72, 72, 74, 74, 80, 81, 83, 90, 91, 91, 93, 97, 102, 108, 108, 111, 144, 145, 147, 155, 155, 173, 180, 182, 195, 214, 214, 231, 255, 269], "ζ = 1/2*": [42, 50, 53, 57, 65, 68, 70, 73, 74, 75, 79, 81, 84, 91, 92, 92, 97, 101, 103, 110, 113, 117, 125, 140, 145, 148, 165, 172, 181, 183, 201, 215, 215, 221, 262, 265], "ζ = 1": [42, 42, 51, 51, 60, 60, 60, 77, 79, 80, 80, 84, 88, 88, 93, 94, 95, 95, 97, 97, 105, 111, 137, 145, 146, 146, 168, 174, 178, 178, 194, 214, 214, 232, 258, 271]}, "(ζ, ζ, 0)": {"ζ = 0": [0, 0, 0, 56, 56, 67, 72, 72, 74, 74, 80, 81, 83, 90, 91, 91, 93, 97, 102, 108, 108, 111, 144, 145, 147, 155, 155, 173, 180, 182, 195, 214, 214, 231, 255, 269], "ζ = 1/4*": [41, 42, 52, 59, 63, 66, 73, 75, 77, 78, 80, 82, 83, 85, 88, 89, 98, 99, 104, 107, 110, 119, 134, 139, 142, 150, 169, 173, 180, 181, 201, 208, 219, 224, 258, 267], "ζ = 1/2": [45, 62, 64, 65, 66, 67, 68, 77, 77, 78, 81, 83, 84, 86, 90, 98, 100, 107, 107, 110, 115, 118, 120, 135, 146, 153, 153, 175, 180, 192, 200, 207, 216, 225, 260, 266]}, "(0, 0, ζ)": {"ζ = 0": [0, 0, 0, 56, 56, 69, 72, 72, 74, 74, 80, 80, 83, 90, 90, 91, 93, 97, 102, 108, 108, 111, 144, 144, 145, 155, 157, 174, 180, 180, 195, 214, 214, 231, 255, 270], "ζ = 1/2*": [26, 26, 46, 56, 56, 64, 65, 65, 77, 77, 82, 82, 82, 87, 93, 93, 94, 96, 104, 104, 106, 112, 142, 145, 145, 145, 165, 174, 179, 179, 194, 214, 214, 232, 256, 271], "ζ = 1": [42, 42, 51, 51, 60, 60, 60, 77, 79, 80, 80, 84, 88, 88, 93, 94, 95, 95, 97, 97, 105, 111, 137, 145, 146, 146, 168, 174, 178, 178, 194, 214, 214, 232, 258, 271]}}, "density_of_states": {"bin_width_cm-1": 20, "percent_of_modes": [0, 1, 10, 18, 19, 13, 5, 6, 7, 5, 7, 3, 1, 4]}, "mean_frequency_cm-1": 123, "mean_frequency_by_element_cm-1": {"Rb": 75, "Ga": 139}, "debye_temperature_of_the_mean_frequency_K": 236, "widest_gap_cm-1": 23, "branch_groups": [{"branches": 34, "range_cm-1": [0, 232], "kinetic_energy_percent": {"Ga": 74, "Rb": 26}}, {"branches": 2, "range_cm-1": [255, 271], "kinetic_energy_percent": {"Ga": 100}}], "zero_point_energy_meV_per_atom": 22.8, "vibrational_free_energy_meV_per_atom": {"50 K": 22, "100 K": 16, "200 K": -11, "298 K": -48, "600 K": -208, "1000 K": -479}, "vibrational_entropy_J_per_K_mol_atoms": {"50 K": 6.5, "100 K": 17.2, "200 K": 32.0, "298 K": 41.4, "600 K": 58.6, "1000 K": 71.2}, "isochoric_heat_capacity_J_per_K_mol_atoms": {"50 K": 11.4, "100 K": 19.0, "200 K": 23.1, "298 K": 24.1, "600 K": 24.7, "1000 K": 24.9}, "isochoric_specific_heat_at_298_K_J_per_g_K": 0.327, "mean_on_site_force_constant_N_per_m": {"Rb": 31, "Ga": 95}, "rms_displacement_along_one_axis_at_298_K_Å": {"Rb": 0.138, "Ga": 0.106}, "rms_displacement_along_one_axis_at_0_K_Å": {"Rb": 0.053, "Ga": 0.047}, "rms_displacement_by_axis_at_298_K_Å": {"Rb": {"c": 0.133, "perpendicular to c": 0.141}, "Ga": {"c": 0.101, "perpendicular to c": 0.109}}}, "structure": {"cell": {"a": 6.296, "c": 14.94}, "sites": [["Rb", "2a", 0, 0, 0], ["Rb", "4f", 0, 0.5, 0.1278], ["Ga", "2b", 0, 0, 0.5], ["Ga", "8i", 0.2071, 0, 0.2236], ["Ga", "8i", 0.3068, 0, 0.3911]], "relaxed_in": "r²SCAN", "starting_structure": "a calculated one from the Materials Project"}, "ground_state": {"method": "r²SCAN", "program": "dft", "energy_above_hull_meV_per_atom": 0, "magnetic_order": "none"}, "notes_on_the_results": {"notes": ["For the interpolation, each force constant, apart from the dipoles' part, which is summed by Ewald's method, is shared among its pair's periodic images, with weights that fall as the seventh power of their distance, and the shares are then adjusted to meet Born and Huang's conditions of rotational invariance and zero stress. That leaves the modes at the superlattice's own wavevectors as they were calculated.", "The zone's boundary is listed only where a wave doubles the cell. The softest mode there has 73% of its kinetic energy on Ga and 27% on Rb, and moves the atoms mostly perpendicular to c. Ga moves furthest.", "The dispersion's lines are in the reciprocal axes of the conventional cell, and run from Γ up to the wave that doubles the primitive cell. A point with * is interpolated, which is least sure for the lowest branches, and can make a real mode imaginary, or an imaginary one real. At ζ = 0 the longitudinal modes have their shift for that direction.", "The remaining notes are on the crystal's structure and ground state.", "In r²SCAN, a gap as narrow as this crystal's is often half the real one, or less."]}, "run_times": {"this_property": ["r²SCAN single point (12 atoms, 256 k-points): 33 s on 4 vCPUs (AMD EPYC).", "r²SCAN single point, 53 runs: from 24 s (12 atoms, 256 k-points) to 1.7 min (24 atoms, 128 k-points) on 16 vCPUs, summing to 45 min.", "r²SCAN DFPT permittivity and Born charges with their ground state (12 atoms, 147 k-points, 10×10×10 k-mesh for the density and further k-points of its own for the field's response): 2.3 min on 16 vCPUs (AMD EPYC).", "phonopy, phonon spectrum and thermal properties from given force constants (12 atoms): 4 s on 4 vCPUs (AMD EPYC).", "phonopy, phonon spectrum and thermal properties from given force constants (12 atoms): 15 s on 1 vCPU (Intel Xeon).", "phonopy, phonon density of states from given force constants (12 atoms): 5 s on 1 vCPU (Intel Xeon).", "phonopy, phonon dispersion from given force constants (12 atoms): 1 s on 1 vCPU (Intel Xeon).", "Together these used 13 vCPU-hours."]}}